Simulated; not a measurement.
{"formula": "TaNbFe2", "space_group": "Fm-3m", "property": "optical response and colour of a metal", "method": {"name": "r²SCAN", "program": "dft", "known_error": "In our tests on 21 metals, its reflectance near 633 nm missed the measured one by 4 percentage points in the median, but by 19 to 28 in copper, TiN and AuAl₂, and in an earlier test by 38 in VN."}, "notes": ["The spectrum is that of independent particles, without local fields or spin–orbit coupling. The free electrons' damping isn't calculated, but taken as 0.1 eV. The transitions between bands are smeared by 0.1 eV, and their lifetimes, which would smooth peaks and dips, are left out.", "A reflectance is a flat surface's at normal incidence, and the colour is that of its mirror reflection in daylight. They and ε are means over polarisations. The film is free-standing and has that mean ε, and the sunlight is AM1.5G. The sphere is far smaller than the wavelength, and a value for a range is a mean over photon energy.", "These are the figures of the magnetic order that is given, and can change much with that order. The plasma energy and colour can be far off if the moments are false.", "The lowest plasmon is taken as the first energy at which ε₁ rises through zero with an ε₂ under 2, or under 5 if that zero is sharp. The strongest peak of energy loss can lie far higher. Over 8 eV ε₁ often grazes zero, so the plasmon can be many eV wide, and another zero could have counted. Its energy hasn't been tested against measurement.", "The remaining notes are on the crystal's structure and ground state.", "r²SCAN puts the magnetic metals Cr, Fe and Co too low in energy beside many of their compounds, so one that has been made can seem unstable, most of all where that element is among its competing phases.", "r²SCAN can give a metal moments that are too large, or that the real one lacks, and can choose the wrong order."], "values": {"unscreened_plasma_energy_of_free_electrons_eV": 5.33, "lowest_plasmon_eV": 20.78, "interband_onset_eV": null, "reflectance_percent": {"450 nm": 54, "550 nm": 53, "633 nm": 54, "650 nm": 55}, "permittivity_at_633_nm": {"ε1": 2.7, "ε2": 23}, "interband_ε2": {"0.5 eV": 29, "0.75 eV": 25, "1 eV": 33, "1.25 eV": 36, "1.5 eV": 29, "2 eV": 22, "3 eV": 21, "5 eV": 14}, "colour_CIELAB": {"L*": 78, "a*": 1, "b*": -1, "C*": 1}, "sunlight_absorbed_by_an_opaque_piece_percent": 41, "daylight_through_a_10_nm_film_percent": 19, "absorption_of_a_small_sphere_in_water_um2_per_um3": {"400 to 700 nm": 11, "700 to 1350 nm": 4.4}, "mean_interband_ε2_from_800_to_2500_nm": 31}, "structure": {"cell": {"a": 6.139}, "sites": [["Ta", "4a", 0, 0, 0], ["Nb", "4b", 0.5, 0.5, 0.5], ["Fe", "8c", 0.25, 0.25, 0.25]], "relaxed_in": "r²SCAN", "starting_structure": "a calculated one from the Alexandria database"}, "ground_state": {"method": "r²SCAN", "program": "dft", "energy_above_hull_meV_per_atom": 73, "magnetic_order": "ferromagnetic"}, "notes_on_the_results": {"notes": ["The mean ε₁ first rises through zero at 0.93 eV, but with an ε₂ of 34 that is too damped to count as a plasmon. The lowest zero that is sharp, or has little loss, is the plasmon at 20.78 eV.", "Up to 8 eV, the mean ε₂ of the transitions between bands has a local peak of 36 at 1.2 eV. It is already over 1 at 0.3 eV, the lowest energy that is looked at, so no onset is given. A clear window, in which it stays under 1 just above the plasmon, is looked for only where the plasmon lies under 5 eV.", "The absorption of a small sphere of it in water has no strong, clear peak between 0.5 and 5 eV, but rises to 38 μm² per μm³ by 5 eV. The sphere's plasmon needs ε₁ near −3.5 and a small ε₂."]}, "run_times": {"this_property": ["r²SCAN single point with independent-particle optics (4 atoms, 16×16×16 k-mesh, 70 bands, k·p interpolation between the k-points, spin-polarised): 47 s on 4 vCPUs (AMD EPYC)."]}}